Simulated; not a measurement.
{"series": "Binding of CHO₂⁻, to give M(III) with 1 × formate, at a net charge of +2", "what_changes": "the element M", "about": "These values are gathered from the members' own records, and the series may have further members that aren't given here. A pair of members is compared in the methods that have both. The methods disagree on it if two put it in opposite orders, each by more than any stated margin, and it's otherwise too close to tell if one is within that margin. Signs are counted likewise. A percentage is null where the mean size is within the margin. Agreement between methods doesn't show that they're right.", "quantities": [{"quantity": "log₁₀ K of binding, with 12 outer waters", "methods_and_checks": ["Single points in def2-TZVPD and SMD water, with any CCSD(T) in a local approximation (DLPNO) and near its basis limit, on B3LYP-D4's structures and vibrations of the lowest forms that a learned potential proposed, at 25 °C. Any CCSD(T) has ωB97M-V's outer waters. All methods share their arrangements, which scatter by about 6 kJ/mol a solute, so small differences between members may be chance. Against 553 binding constants that were measured, or follow from measured constants, ωB97M-V's values with 12 outer waters were 2.5 powers of ten off on average (50% of their mean size), with a mean error of +1.8. The other methods' average misses were: PBE0-D3(BJ) 3.3, r²SCAN-D4 2.9, CCSD(T) 2.5 (on 131). Between like-charged cases that differ only in the ion or the ligand, the 2741 changes were off by 67% of their measured mean size, and 92% of the 1754 of a power of ten or more had the right sign. Within one oxidation state, the 2708 changes were off by 67% of their measured mean size, and 92% of the 1736 of a power of ten or more had the right sign. The check of ωB97M-V, whose marks were 2 powers of ten, 50% and 85%, was missed."], "members": [{"member": "Al", "note": "[Al(H₂O)₆]³⁺ + CHO₂⁻ ⇌ [Al(CHO₂)(H₂O)₅]²⁺ + H₂O.", "ωB97M-V": 1.3, "PBE0-D3(BJ)": 2.0, "r²SCAN-D4": 1.5, "CCSD(T)": 1.9}, {"member": "Fe", "note": "[Fe(H₂O)₆]³⁺ + CHO₂⁻ ⇌ [Fe(CHO₂)(H₂O)₅]²⁺ + H₂O.", "ωB97M-V": 5.2, "PBE0-D3(BJ)": 5.3, "r²SCAN-D4": 5.4}, {"member": "Ga", "note": "[Ga(H₂O)₆]³⁺ + CHO₂⁻ ⇌ [Ga(CHO₂)(H₂O)₅]²⁺ + H₂O.", "ωB97M-V": 1.9, "PBE0-D3(BJ)": 3.4, "r²SCAN-D4": 2.6, "CCSD(T)": 3.1}, {"member": "Ce", "note": "[Ce(H₂O)₈]³⁺ + CHO₂⁻ ⇌ [Ce(CHO₂)(H₂O)₇]²⁺ + H₂O.", "ωB97M-V": 2.3, "PBE0-D3(BJ)": 2.1, "r²SCAN-D4": 2.4}], "agreement": {"margin": 0.5, "all methods": {"on_each_member's_sign": {"agree": 4, "disagree": 0}, "on_each_pair's_order": {"agree": 4, "disagree": 0, "too_close_to_tell": 2}}, "PBE0-D3(BJ) against ωB97M-V": {"on_each_member's_sign": {"agree": 4, "disagree": 0}, "on_each_pair's_order": {"agree": 4, "disagree": 0, "too_close_to_tell": 2}, "mean_difference": 0.525, "mean_absolute_difference_as_percent_of_the_mean_size": 23.4, "mean_absolute_difference_in_changes_between_members_as_percent_of_their_mean_size": 47.1}, "r²SCAN-D4 against ωB97M-V": {"on_each_member's_sign": {"agree": 4, "disagree": 0}, "on_each_pair's_order": {"agree": 5, "disagree": 0, "too_close_to_tell": 1}, "mean_difference": 0.3, "mean_absolute_difference_as_percent_of_the_mean_size": 11.2, "mean_absolute_difference_in_changes_between_members_as_percent_of_their_mean_size": 14.9}, "CCSD(T) against ωB97M-V": {"on_each_member's_sign": {"agree": 2, "disagree": 0}, "on_each_pair's_order": {"agree": 1, "disagree": 0}, "mean_difference": 0.9, "mean_absolute_difference_as_percent_of_the_mean_size": 56.2, "mean_absolute_difference_in_changes_between_members_as_percent_of_their_mean_size": 100.0}}}, {"quantity": "log₁₀ K of binding, with no outer waters", "methods_and_checks": ["Single points in def2-TZVPD and SMD water, with any CCSD(T) in a local approximation (DLPNO) and near its basis limit, on B3LYP-D4's structures and vibrations of the lowest forms that a learned potential proposed, at 25 °C. Each species' form was chosen by ωB97M-V, allowing for outer waters, and so needn't be its lowest without them, or in another method. Against 553 binding constants that were measured, or follow from measured constants, ωB97M-V's values with no outer waters were 9.3 powers of ten off on average (185% of their mean size), with a mean error of +9.3. The other methods' average misses were: PBE0-D3(BJ) 10.0, r²SCAN-D4 10.1, LC-ωPBE-D3(BJ) 10.4, CCSD(T) 9.1 (on 188). Between like-charged cases that differ only in the ion or the ligand, the 2741 changes were off by 121% of their measured mean size, and 93% of the 1754 of a power of ten or more had the right sign. Within one oxidation state, the 2708 changes were off by 120% of their measured mean size, and 93% of the 1736 of a power of ten or more had the right sign. The check of ωB97M-V, whose marks were 2 powers of ten, 50% and 85%, was missed."], "members": [{"member": "Al", "note": "[Al(H₂O)₆]³⁺ + CHO₂⁻ ⇌ [Al(CHO₂)(H₂O)₅]²⁺ + H₂O.", "ωB97M-V": 11.4, "PBE0-D3(BJ)": 11.6, "r²SCAN-D4": 11.9, "LC-ωPBE-D3(BJ)": 11.3, "CCSD(T)": 12.0}, {"member": "Fe", "note": "[Fe(H₂O)₆]³⁺ + CHO₂⁻ ⇌ [Fe(CH₂O₂)(OH)(H₂O)₄]²⁺ + H₂O.", "ωB97M-V": 12.3, "PBE0-D3(BJ)": 12.8, "r²SCAN-D4": 14.2, "LC-ωPBE-D3(BJ)": 12.6}, {"member": "Ga", "note": "[Ga(H₂O)₆]³⁺ + CHO₂⁻ ⇌ [Ga(CHO₂)(H₂O)₅]²⁺ + H₂O.", "ωB97M-V": 12.6, "PBE0-D3(BJ)": 12.9, "r²SCAN-D4": 13.2, "LC-ωPBE-D3(BJ)": 12.4, "CCSD(T)": 13.8}, {"member": "Ce", "note": "[Ce(H₂O)₈]³⁺ + CHO₂⁻ ⇌ [Ce(CHO₂)(H₂O)₇]²⁺ + H₂O.", "ωB97M-V": 5.9, "PBE0-D3(BJ)": 6.1, "r²SCAN-D4": 6.8, "LC-ωPBE-D3(BJ)": 5.6}], "agreement": {"margin": 0.5, "all methods": {"on_each_member's_sign": {"agree": 4, "disagree": 0}, "on_each_pair's_order": {"agree": 5, "disagree": 0, "too_close_to_tell": 1}}, "PBE0-D3(BJ) against ωB97M-V": {"on_each_member's_sign": {"agree": 4, "disagree": 0}, "on_each_pair's_order": {"agree": 5, "disagree": 0, "too_close_to_tell": 1}, "mean_difference": 0.3, "mean_absolute_difference_as_percent_of_the_mean_size": 2.8, "mean_absolute_difference_in_changes_between_members_as_percent_of_their_mean_size": 4.8}, "r²SCAN-D4 against ωB97M-V": {"on_each_member's_sign": {"agree": 4, "disagree": 0}, "on_each_pair's_order": {"agree": 5, "disagree": 0, "too_close_to_tell": 1}, "mean_difference": 0.975, "mean_absolute_difference_as_percent_of_the_mean_size": 9.2, "mean_absolute_difference_in_changes_between_members_as_percent_of_their_mean_size": 21.4}, "LC-ωPBE-D3(BJ) against ωB97M-V": {"on_each_member's_sign": {"agree": 4, "disagree": 0}, "on_each_pair's_order": {"agree": 5, "disagree": 0, "too_close_to_tell": 1}, "mean_difference": -0.075, "mean_absolute_difference_as_percent_of_the_mean_size": 2.1, "mean_absolute_difference_in_changes_between_members_as_percent_of_their_mean_size": 9.0}, "CCSD(T) against ωB97M-V": {"on_each_member's_sign": {"agree": 2, "disagree": 0}, "on_each_pair's_order": {"agree": 1, "disagree": 0}, "mean_difference": 0.9, "mean_absolute_difference_as_percent_of_the_mean_size": 7.5, "mean_absolute_difference_in_changes_between_members_as_percent_of_their_mean_size": 50.0}}}, {"quantity": "the product's shortest bond from the centre to that ligand, in Å", "methods_and_checks": ["B3LYP-D4 in C-PCM water, with no outer waters. Each species' form was chosen by ωB97M-V, allowing for outer waters, and so needn't be its lowest without them, or in another method."], "members": [{"member": "Al", "note": "In [Al(CHO₂)(H₂O)₅]²⁺.", "B3LYP-D4": 1.855}, {"member": "Fe", "note": "In [Fe(CH₂O₂)(OH)(H₂O)₄]²⁺.", "B3LYP-D4": 2.071}, {"member": "Ga", "note": "In [Ga(CHO₂)(H₂O)₅]²⁺.", "B3LYP-D4": 1.939}, {"member": "Ce", "note": "In [Ce(CHO₂)(H₂O)₇]²⁺.", "B3LYP-D4": 2.433}]}]}